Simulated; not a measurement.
{"formula": "La3Ga2Ge2", "space_group": "C2/m", "property": "orbital make-up of the electronic states", "method": {"name": "r²SCAN, with Löwdin's projections of the states", "program": "our DFT code", "known_error": "In our tests on 61 crystals, our DFT code and VASP agreed within 0.05 eV on a centre and 1 point on a share nine times in ten, but another choice of orbitals often changes a share by 10 to 60% of itself, and typically moves a centre by 0.1 eV, or by 0.3 for an early metal's d and 0.7 for a metal's p."}, "notes": ["Our DFT code projects the states on free atoms' orbitals, made orthogonal by Löwdin's method, and our own script averages over energy, so counts and shares are approximate.", "A shell's centre is the mean energy of the middle 80% of its filled states, over all its element's atoms, and its marks are the means around their 10% and 90% points. Its count includes its share of the bonds, so a formally empty shell has one too.", "Energies are from the Fermi level, and states are counted down to −12 eV, or −17 for La 5d, Ga 4s, Ga 4p, Ge 4s and Ge 4p. A shell may have gaps between its marks, so its centre is a mean and needn't be a level. Weight in a distant band can pull a mark far out, and the centre too.", "Densities of states are of both spins, and are converged to about 5%, except beside narrow peaks and in dips. Those at the Fermi level are averaged over about 0.1 eV, so beside a steep edge they take in its tail.", "The rest of the states lies in shells that aren't named, such as most elements' outer s, or in no orbital, as between the atoms. Most metals' empty p shells aren't projected on, so their neighbours' counts and shares take in part of that weight.", "The d shell of La is wide enough to take in part of the neighbours' states, so its weight in the filled states and at the Fermi level can be too high.", "The f shell of La is empty in the free atom, so its count is mixed in from other states, and its weight in the filled states and at the Fermi level depends much on the projection."], "values": {"filled_shells": {"La 5d": {"electrons_per_atom": 2.1, "centre_eV": -1.86, "lower_mark_eV": -6.9, "upper_mark_eV": -0.3}, "La 4f": {"electrons_per_atom": 0.1, "centre_eV": -1.29, "lower_mark_eV": -4.5, "upper_mark_eV": -0.2}, "Ga 4s": {"electrons_per_atom": 1.0, "centre_eV": -6.75, "lower_mark_eV": -9.0, "upper_mark_eV": -3.6}, "Ga 4p": {"electrons_per_atom": 2.2, "centre_eV": -2.64, "lower_mark_eV": -7.7, "upper_mark_eV": -0.6}, "Ge 4s": {"electrons_per_atom": 1.3, "centre_eV": -8.03, "lower_mark_eV": -9.0, "upper_mark_eV": -5.3}, "Ge 4p": {"electrons_per_atom": 2.9, "centre_eV": -1.78, "lower_mark_eV": -4.0, "upper_mark_eV": -0.7}}, "states_at_the_fermi_level_per_eV_per_atom": 0.53, "mean_states_per_eV_per_atom_in_ranges_from_the_fermi_level": {"−1.5 to 0 eV": 0.73, "−0.3 to 0 eV": 0.59, "0 to 0.3 eV": 0.43, "0 to 1.5 eV": 0.55}, "shares_at_the_fermi_level_percent": {"La 5d": 61, "Ge 4p": 14, "Ga 4p": 13, "La 4f": 6, "Ga 4s": 1, "the rest": 4}, "states_at_the_fermi_level_per_eV_per_atom_of_its_element": {"La 5d": 0.76, "La 4f": 0.08, "Ga 4s": 0.016, "Ga 4p": 0.25, "Ge 4s": 0.006, "Ge 4p": 0.26}}, "structure": {"cell": {"a": 11.313, "b": 4.322, "c": 8.443, "beta": 118.34}, "sites": [["La", "2a", 0, 0, 0], ["La", "4i", 0.1598, 0, 0.6217], ["Ga", "4i", 0.305, 0, 0.0723], ["Ge", "4i", 0.4566, 0, 0.6938]], "relaxed_in": "r²SCAN", "starting_structure": "a calculated one from the Alexandria database"}, "ground_state": {"method": "r²SCAN", "program": "our DFT code", "energy_above_hull_meV_per_atom": 29, "magnetic_order": "none"}, "notes_on_the_results": {"notes": ["Within 1.5 eV of the Fermi level the density of states, per eV and atom and averaged over about 0.1 eV, is highest (1.16) at −1.20 eV. It stays above half of that from −2.43 to −0.58 eV, which reaches beyond those 1.5 eV. Within 1.5 eV of the Fermi level it is lowest (0.27) at +0.35 eV."]}, "run_times": {"this_property": ["Our DFT code, r²SCAN single point with density of states (7 atoms, 9×9×9 k-mesh, 17×17×17 k-mesh for the density of states): 59 s on 16 vCPUs (AMD EPYC)."]}}